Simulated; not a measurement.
{"formula": "MgTaIrZn", "space_group": "F-43m", "property": "refractive index and optical absorption", "method": {"name": "r²SCAN by independent particles, moved to HSE06's gap, without excitons, local fields, phonons or spin–orbit coupling", "program": "dft", "known_error": "In our tests on 54 crystals with direct gaps over 1.2 eV, it missed the refractive index measured below the gap by 3% on average, while Abbe numbers were about a quarter too high, and absorption near the edge was often only half the measured."}, "notes": ["The onsets share the error of HSE06's gap. In our tests on nine compounds of Pd, Pt or Ir without moments, none an oxide, fluoride or chloride, HSE06 missed the measured gap by 0.3 eV on average, either way.", "Coordinates of k are in the reciprocal axes of the conventional cell.", "The remaining notes are on the crystal's structure and ground state.", "In an intermetallic compound, boride, carbide or silicide of a transition metal, the gap in r²SCAN can be too wide as well as too narrow."], "caution": "Some of these results are doubtful; see the notes after them.", "structure": {"cell": {"a": 6.286}, "sites": [["Mg", "4a", 0, 0, 0], ["Ta", "4b", 0.5, 0.5, 0.5], ["Ir", "4c", 0.25, 0.25, 0.25], ["Zn", "4d", 0.75, 0.75, 0.75]], "relaxed_in": "r²SCAN", "starting_structure": "a calculated one from the Open Quantum Materials Database"}, "values": {"refractive_index_at_long_wavelengths": 5.21, "electronic_permittivity": 27.2, "refractive_index_at_589_nm": 7.22, "abbe_number": null, "onset_of_direct_absorption_at_1_per_μm_eV": 1.27, "onset_above_band_gap_eV": 0.94, "onset_of_direct_absorption_at_10_per_μm_eV": 1.27, "direct_absorption_at_589_nm_per_μm": 98, "efficiency_of_an_ideal_solar_cell_0.5_μm_thick_by_direct_absorption_percent": 2.8}, "ground_state": {"method": "r²SCAN", "program": "dft", "energy_above_hull_meV_per_atom": 98, "magnetic_order": "none"}, "notes_on_the_results": {"notes": ["Every transition is moved up by 0.28 eV, which makes the least direct gap 1.27 eV, as in HSE06. The band gap in HSE06 is 0.32 eV, and without phonons nothing is absorbed between the two.", "The transition across r²SCAN's least direct gap, at a point near k = (1, 0.21, 0.21), is allowed: its Kane energy 2|p|²/m is 1.39 eV, as a mean over polarisations.", "Up to 8 eV, the mean ε₂, smoothed by 0.1 eV, has peaks of 29 at 1.5 eV, 51 at 2.2 eV and 15 at 4.7 eV.", "Light of 589 nm lies above the direct gap, so the index there is the real part of a complex one, which we haven't tested and which can change fast with the wavelength. The index doesn't rise from 656 nm to 486, where it is 6.21 and 3.20, so it has no Abbe number.", "Sunlight (AM1.5G) offers 68.6 mA/cm² above the band gap of 0.32 eV, of which a film 500 nm thick on a mirror, with no reflection at its front, absorbs 36.9 by direct transitions. With only the radiative loss of a perfect absorber with that gap, a film's efficiency would be 2.8%. With so indirect a gap a real film also absorbs with a phonon's help, as silicon does, and could be far more efficient.", "Spin–orbit coupling, which is left out, widens the least direct gap by 0.10 eV, and may move the onsets by as much."]}, "run_times": {"this_property": ["HSE06 single point with band energies (4 atoms, 6×6×6 k-mesh, bands at 1 k-point): 15 s on 16 vCPUs (Intel Xeon).", "r²SCAN single point with independent-particle optics (4 atoms, 8×8×8 k-mesh, 50 bands, k·p interpolation between the k-points): 25 s on 4 vCPUs (Intel Xeon).", "r²SCAN single point with independent-particle optics (4 atoms, 8×8×8 k-mesh, 1 k-point for the optics, 17 empty bands): 13 s on 4 vCPUs (Intel Xeon).", "Together these used 6.5 vCPU-minutes."]}}